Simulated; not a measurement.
{"formula": "Na2SrV3O9", "space_group": "P2_1/c", "property": "a calculation that gave no result", "of": {"calculation": "magnetocrystalline anisotropy", "settings": {"functional": "r2SCAN", "self-consistent": false}}, "method": {"name": "magnetocrystalline anisotropy, for the crystal as relaxed in r²SCAN+U (U = 1 eV on V)", "program": "dft"}, "notes": ["The remaining notes are on the crystal's structure and ground state.", "r²SCAN+U can choose the wrong magnetic order, or give one to a crystal that really has none.", "A U can give moments to a compound with one d electron that really has none, as it does the metal SrVO₃, and VO₂, whose ions really pair."], "structure": {"cell": {"a": 5.406, "b": 14.864, "c": 10.11, "beta": 97.79}, "sites": [["Na", "4e", 0.2358, 0.2081, 0.03], ["Na", "4e", 0.2486, 0.5659, 0.478], ["Sr", "4e", 0.2592, 0.6138, 0.0295], ["V", "4e", 0.2078, 0.0488, 0.2948], ["V", "4e", 0.2117, 0.7378, 0.7542], ["V", "4e", 0.294, 0.0993, 0.7169], ["O", "4e", 0.0327, 0.0148, 0.6467], ["O", "4e", 0.0368, 0.1918, 0.6718], ["O", "4e", 0.1747, 0.0609, 0.1296], ["O", "4e", 0.188, 0.7174, 0.59], ["O", "4e", 0.2488, 0.1428, 0.3875], ["O", "4e", 0.2471, 0.6515, 0.2765], ["O", "4e", 0.3472, 0.089, 0.8781], ["O", "4e", 0.4784, 0.5138, 0.8503], ["O", "4e", 0.4805, 0.6883, 0.8407]], "relaxed_in": "r²SCAN+U (U = 1 eV on V)", "starting_structure": "a measured one from the Crystallography Open Database"}, "ground_state": {"method": "r²SCAN+U", "program": "dft", "energy_above_hull_meV_per_atom": 0, "magnetic_order": "antiferromagnetic"}, "notes_on_the_results": {"notes": ["The anisotropy is not settled, since second variation couldn't be solved, and self-consistent runs alone aren't made for an order of so low a symmetry. The finest k-mesh has 8 points, with a smearing of 0.05 eV."]}, "run_times": {"this_calculation": ["r²SCAN single point with force-theorem magnetic anisotropy, stopped by an error (120 atoms, 8 k-points, spin-polarised): 13 min on 16 vCPUs (AMD EPYC).", "r²SCAN single point (120 atoms, 8 k-points, spin-polarised): 3.2 min on 16 vCPUs (AMD EPYC).", "pymatgen, Ewald sums of magnetic dipoles: 1 s on 4 vCPUs (AMD EPYC).", "Together these used 4.5 vCPU-hours."]}}